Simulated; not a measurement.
{"formula": "LaYCu2O2Se2", "space_group": "P4mm", "property": "orbital make-up of the electronic states", "method": {"name": "r²SCAN, with Löwdin's projections of the states", "program": "our DFT code", "known_error": "In our tests on 61 crystals, our DFT code and VASP agreed within 0.05 eV on a centre and 1 point on a share nine times in ten, but another choice of orbitals often changes a share by 10 to 60% of itself, and typically moves a centre by 0.1 eV, or by 0.3 for an early metal's d and 0.7 for a metal's p."}, "notes": ["Our DFT code projects the states on free atoms' orbitals, made orthogonal by Löwdin's method, and our own script averages over energy, so counts and shares are approximate.", "A shell's centre is the mean energy of the middle 80% of its filled states, over all its element's atoms, and its marks are the means around their 10% and 90% points. Its count includes its share of the bonds, so a formally empty shell has one too.", "What a shell has below the lowest energy that is counted, as in the 2s bands of N, O and F, is left out, so its count can be short.", "Energies are from the valence-band top, and states are counted down to −12 eV. A shell may have gaps between its marks, so its centre is a mean and needn't be a level. Weight in a distant band can pull a mark far out, and the centre too.", "The shares of the highest filled and the lowest empty state are means over any states that are degenerate with them. Those within 0.3 eV can differ, since a flatter band nearby can outweigh that state.", "The d shells of La and Y are wide enough to take in part of the neighbours' states, so their weight in the filled states can be too high.", "The f shell of La is empty in the free atom, so its count is mixed in from other states, and its weight in the filled states depends much on the projection.", "r²SCAN puts the empty f levels of La too low, so their share of the lowest empty states can be too high.", "These states are calculated without spin–orbit coupling, which would split Se 4p.", "The remaining notes are on the crystal's structure and ground state.", "r²SCAN binds monovalent Cu in oxides too weakly against divalent Cu and the metal, by about 0.1 eV for each Cu atom in our test against measurement. So it makes Cu₂O unstable against CuO and Cu, though the real one is stable.", "r²SCAN puts Cu's and Ag's filled d levels too high, so such a compound's gap is typically 0.6 to 1.1 eV too narrow, and can close."], "caution": "Some of these results are doubtful; see the notes after them.", "structure": {"cell": {"a": 3.966, "c": 8.777}, "sites": [["La", "1a", 0, 0, 0], ["Y", "1b", 0.5, 0.5, 0.2681], ["Cu", "2c", 0.5, 0, 0.6329], ["O", "2c", 0.5, 0, 0.1476], ["Se", "1a", 0, 0, 0.461], ["Se", "1b", 0.5, 0.5, 0.8084]], "relaxed_in": "r²SCAN", "starting_structure": "a calculated one from the Open Quantum Materials Database"}, "values": {"filled_shells": {"La 5d": {"electrons_per_atom": 1.3, "centre_eV": -4.23, "lower_mark_eV": -5.5, "upper_mark_eV": -1.7}, "La 4f": {"electrons_per_atom": 0.2, "centre_eV": -3.18, "lower_mark_eV": -4.7, "upper_mark_eV": -0.8}, "Y 4d": {"electrons_per_atom": 1.3, "centre_eV": -4.25, "lower_mark_eV": -5.4, "upper_mark_eV": -2.2}, "Cu 3d": {"electrons_per_atom": 9.8, "centre_eV": -2.11, "lower_mark_eV": -3.8, "upper_mark_eV": -0.9}, "O 2p": {"electrons_per_atom": 4.8, "centre_eV": -3.9, "lower_mark_eV": -5.0, "upper_mark_eV": -2.8}, "Se 4p": {"electrons_per_atom": 4.9, "centre_eV": -3.66, "lower_mark_eV": -5.7, "upper_mark_eV": -0.7}}, "shares_within_0.3_eV_of_the_valence_band_top_percent": {"Se 4p": 48, "Cu 3d": 43, "O 2p": 2, "La 5d": 2, "Y 4d": 2, "La 4f": 1, "the rest": 2}, "shares_within_0.3_eV_of_the_conduction_band_bottom_percent": {"Y 4d": 13, "Se 4p": 11, "La 4f": 4, "La 5d": 4, "Cu 3d": 3, "O 2p": 1, "the rest": 64}, "shares_of_the_highest_filled_state_percent": {"Se 4p": 52, "Cu 3d": 40, "O 2p": 4, "Y 4d": 1, "La 5d": 1, "the rest": 1}, "shares_of_the_lowest_empty_state_percent": {"Y 4d": 11, "Se 4p": 10, "Cu 3d": 3, "the rest": 75}}, "ground_state": {"method": "r²SCAN", "program": "our DFT code", "energy_above_hull_meV_per_atom": 19, "magnetic_order": "none"}, "notes_on_the_results": {"notes": ["The rest of the states lies in shells that aren't named, such as most elements' outer s, or in no orbital, as between the atoms. At the conduction-band bottom it is so large that the named shells are a poor description. Most metals' empty p shells aren't projected on, so their neighbours' counts and shares take in part of that weight."]}, "run_times": {"this_property": ["Our DFT code, r²SCAN single point with density of states (8 atoms, 147 k-points, 1,372-point k-mesh for the density of states): 15 s on 16 vCPUs (AMD EPYC)."]}}